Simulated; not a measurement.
{"formula": "Li4Sc3PuS8", "space_group": "R-3m", "property": "electric field gradients and quadrupole couplings", "method": {"name": "r²SCAN", "program": "dft", "known_error": "In our tests on 74 crystals, none a known magnet or with a U, 83 quadrupole couplings lay typically 10% from the measured ones, but small ones can be far off, and in four salts with nearly degenerate d orbitals Fe's Mössbauer splittings were mostly 1.6 to 3 times too large."}, "notes": ["The gradients are for atoms at rest. Vzz is the tensor's principal value of largest size. A coupling is the size of eQVzz/h, for the isotope's tabulated quadrupole moment Q (Stone, IAEA, INDC(NDS)-0833, 2021). A site's number counts its element's sites in the structure's order.", "Spin–orbit coupling is left out, which can move the gradients at and beside Pu. In our tests it moved some heavy elements' by next to nothing, and Bi's in Bi₂Se₃ by over half.", "The remaining notes are on the crystal's structure and ground state.", "A partly filled 5f shell has several states in r²SCAN, and a calculation can end in one that is up to 0.1 eV per atom above the lowest, with another gap and another ranking of the magnetic orders.", "r²SCAN puts the filled 5f levels of plutonium too high and the empty ones too low, so the real gap may be much wider than r²SCAN's.", "With spin–orbit coupling a gap in r²SCAN is usually too narrow, so it needn't be nearer the real one than the gap without.", "r²SCAN can choose the wrong magnetic order, or give one to a crystal that really has none."], "caution": "Some of these results are doubtful; see the notes after them.", "structure": {"cell": {"a": 7.553, "c": 18.286}, "sites": [["Li", "3a", 0, 0, 0], ["Li", "9e", 0.5, 0, 0], ["Sc", "9d", 0.5, 0, 0.5], ["Pu", "3b", 0, 0, 0.5], ["S", "6c", 0, 0, 0.2461], ["S", "18h", 0.1588, 0.8412, 0.0853]], "relaxed_in": "r²SCAN", "starting_structure": "a calculated one from the Alexandria database"}, "values": {"sites": {"Li1": {"Vzz_1e21_V_per_m2": -0.005, "asymmetry": 0.3, "isotope": "7Li", "quadrupole_coupling_size_MHz": 0.0049, "highest_NQR_line_MHz": 0.0025}, "Li2": {"Vzz_1e21_V_per_m2": 0.024, "asymmetry": 0.26, "isotope": "7Li", "quadrupole_coupling_size_MHz": 0.023, "highest_NQR_line_MHz": 0.012}, "Sc": {"Vzz_1e21_V_per_m2": 0.65, "asymmetry": 0.85, "isotope": "45Sc", "quadrupole_coupling_size_MHz": 3.45, "highest_NQR_line_MHz": 0.682}, "Pu": {"Vzz_1e21_V_per_m2": null}, "S1": {"Vzz_1e21_V_per_m2": -0.83, "asymmetry": 0.07, "isotope": "33S", "quadrupole_coupling_size_MHz": 1.39, "highest_NQR_line_MHz": 0.694}, "S2": {"Vzz_1e21_V_per_m2": -2.69, "asymmetry": 0.33, "isotope": "33S", "quadrupole_coupling_size_MHz": 4.52, "highest_NQR_line_MHz": 2.3}}}, "ground_state": {"method": "r²SCAN", "program": "dft", "energy_above_hull_meV_per_atom": 21, "magnetic_order": "ferromagnetic", "kind_of_order_is_decided_in_this_method": false}, "notes_on_the_results": {"notes": ["In 10²¹ V/m², Vzz comes out as +13.1 (asymmetry 0.45) at Pu. That isn't given as a value, since the f shell may be partly filled, and this calculation can't be relied on for which of its orbitals are filled.", "The gradients are those of the magnetic state, whose order, uneven filling of the orbitals or slight distortion can give a site a gradient or an asymmetry that the structure's symmetry forbids. Where it makes a site's atoms differ, the largest is given. Vzz runs from +0.63 to +0.65 at Sc and from −2.69 to −2.20 at S2. An NQR line leaves out the hyperfine field of that order, which would split it.", "Where the asymmetry is near 1, Vzz's sign and axis say little.", "The remaining notes are on the crystal's structure and ground state.", "The ground state's moments on plutonium are the spins alone, without the orbital moments that spin–orbit coupling brings. The real moments on plutonium, and their order, may be quite different, or they may vanish.", "The magnetic order is undecided, since the lowest states are too close to rank with confidence."]}, "run_times": {"this_property": ["r²SCAN single point with electric field gradients (16 atoms, 5×5×5 k-mesh, spin-polarised): 68 s on 16 vCPUs (Intel Xeon)."]}}